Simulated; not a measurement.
{"formula": "ZnZr8N4", "space_group": "I4/m", "property": "relaxed structure and formation energy", "method": {"name": "r²SCAN", "program": "dft", "known_error": "On compounds other than oxides and halides in our tests, it missed measured formation enthalpies by 0.06 eV per atom and volumes by 1.6% on average. Its competing phases and elements may have used any of our builds. Put on one zero, their energies agreed within 0.13 meV per atom in nine of ten, but about one magnetic run in fifty ended in another state."}, "notes": ["A learned potential took the relaxation's first steps, and DFT finished it. No distortion of lower symmetry was looked for, except any that an order of spins or orbitals brings, so the crystal may be unstable against one.", "The hull is built from a list of measured and predicted phases of these elements, in the same method. Most of those were relaxed by a learned potential and then loosely by DFT, which in a few left the potential's cell as it was.", "In our tests the cohesive energies of 22 transition metals missed by 0.4 eV per atom on average, and a compound carries its elements' errors in proportion.", "The states at the Fermi level are averaged over about 0.1 eV.", "A label such as Zr1 counts that element's sites, in the structure's order.", "The formation energy is relative to hcp Zn, ω-Zr (lower in r²SCAN than its usual form) and N₂ molecules.", "Our list of phases has no other structure of this formula, so none was compared."], "structure": {"cell": {"a": 11.313, "c": 3.293}, "sites": [["Zn", "2a", 0, 0, 0], ["Zr", "8h", 0.0413, 0.3397, 0], ["Zr", "8h", 0.3177, 0.355, 0], ["N", "8h", 0.1545, 0.6833, 0]], "relaxed_in": "r²SCAN", "before_relaxation": {"source": "a calculated one from the Alexandria database", "space_group": "I4/m", "cell": {"a": 11.377, "c": 3.307}, "sites": [["Zn", "2a", 0, 0, 0], ["Zr", "8h", 0.0411, 0.3398, 0], ["Zr", "8h", 0.3178, 0.3548, 0], ["N", "8h", 0.1547, 0.6823, 0]]}}, "values": {"formation_energy_eV_per_atom": -1.252, "energy_above_hull_meV_per_atom": 75, "cohesive_energy_eV_per_atom": 6.34, "band_gap_eV": 0.0, "states_at_fermi_level_per_eV_per_atom": 0.59, "unenhanced_sommerfeld_coefficient_mJ_per_K2_per_mol_of_atoms": 1.39, "density_g_per_cm3": 6.71, "volume_Å3_per_atom": 16.21, "magnetic_order": "none", "dimensions_of_bonding": 3, "is_polar": false, "nearest_neighbours_Å": {"Zr–N": 2.23, "Zn–Zr": 3.11}, "neighbours": {"Zn": "8 Zr at 3.11 Å and 2 Zn at 3.29 Å", "Zr1": "3 N (1 at 2.23 and 2 at 2.30 Å) and 12 Zr (11 at 3.12 to 3.29 and 1 at 3.75 Å)", "Zr2": "3 N (2 at 2.24 and 1 at 2.27 Å), 2 Zn at 3.11 Å and 11 Zr (9 at 3.13 to 3.29 and 2 at 3.73 Å)", "N": "6 Zr at 2.23 to 2.30 Å [NZr₆ octahedron, angles 87 to 94°]"}, "lowest_mixture_of_other_formulas": [{"formula": "Zr2N", "space_group": "P4_2/mnm", "share_of_atoms": 0.462, "formation_energy_eV_per_atom": -1.38, "structure_is_from": "the Materials Project"}, {"formula": "Zr3ZnN", "space_group": "Cmcm", "share_of_atoms": 0.385, "formation_energy_eV_per_atom": -1.012, "structure_is_from": "the Materials Project"}, {"formula": "ZrN", "space_group": "P6_3/mmc", "share_of_atoms": 0.154, "formation_energy_eV_per_atom": -1.953, "structure_is_from": "our own calculations"}], "energy_above_that_mixture_meV_per_atom": 75}, "notes_on_the_results": {"notes": ["Through its 3 N, Zr1 shares an edge with 1 Zr, and corners with 13 Zr (Zr–N–Zr 87 to 178°). Through its 3 N, Zr2 shares edges with 3 Zr, and corners with 9 Zr (Zr–N–Zr 88 to 178°). That count leaves out Zn.", "The ZrN in the mixture lies 16 meV per atom below a measured form, which is in space group Fm-3m (COD 1538058).", "No lower state came from starting with parallel or opposed spins."]}, "run_times": {"relaxation_and_ground_state": ["The learned potential PET-MAD, first guess at the structure, which DFT may not use (13 atoms): 17 s on 4 vCPUs (AMD EPYC).", "r²SCAN single point, 8 runs: from 7 s (13 atoms, 192 k-points, light settings) to 20 s (26 atoms, 96 k-points, spin-polarised, light settings) on 4 vCPUs (AMD EPYC), summing to 2.0 min.", "r²SCAN single point, 4 runs (13 atoms, 192 k-points, spin-polarised, light settings): 10 to 20 s each on 16 vCPUs, summing to 59 s.", "r²SCAN relaxation (13 atoms, 192 k-points, 5 steps): 9 s on 16 vCPUs (AMD EPYC).", "r²SCAN single point with band energies (13 atoms, 324 k-points, bands at 168 k-points): 28 s on 16 vCPUs (Intel Xeon).", "Together these used 35 vCPU-minutes."]}}